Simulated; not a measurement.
{"conductor": "W2N (fcc metal with ordered N in half of its octahedral holes)", "space_group": "I4_1/amd (141)", "shape": "a free-standing (101) film with both faces ending in W that, as cut, lies 0.94 Å above the next layer, of N and W", "atoms_in_the_bare_cut's_repeat": "W12N6", "nominal_thickness_nm_at_r²SCAN's_lattice": 1.13, "series": ["The (101) films of W2N (fcc metal with ordered N in half of its octahedral holes) with both faces ending in W that, as cut, lies 0.94 Å above the next layer, of N and W", "Conductors' bare films of about 1.15 nm in thickness"], "about": "The ballistic conductance counts the channels that are open along the current, with the atoms at rest. It's the most that this perfect periodic structure could pass, with ideal contacts, and isn't a resistivity: a real line conducts far less once it's longer than a mean free path, and roughness can scatter its surface's states most.", "method": "Plane-wave PAW DFT in VASP, in r²SCAN, PBEsol, RPBE and PBEsol+SOC, at 450 eV, with the datasets N and W_sv, about 15 Å of vacuum and no dipole correction. The structure is r²SCAN's, and in PBEsol and RPBE it's scaled evenly to that method's own bulk volume, without being relaxed again. PBEsol+SOC adds spin–orbit coupling to PBEsol's converged potential, without further self-consistency. The self-consistent run, which gives the work function, has a Gaussian smearing of 0.06 eV, and k-points that span 60 Å or more. In its fixed potential we took the bands and their slopes at 132 k-points in r²SCAN. Our own script then continued each level linearly across its cell of that mesh, found the chemical potential at 300 K, and averaged the number of open channels over the electrons' energies. The bulk's values are calculated likewise, along the same direction. The nominal thickness is that of a layer that holds the conductor's atoms at the bulk's mean volume for an atom. The excess energy is at 0 K, over as much of the bulk crystal as its atoms make. 1 fΩ m² is 10⁻¹⁵ Ω m², and one quantum is 77.5 µS.", "structure_found_by": "It's a flat cut through the crystal. It keeps r²SCAN's bulk lattice along its plane, in the shortest repeat. PBEsol relaxed all its atoms, both as cut and from a shaken start with no symmetry. The shaken one ended no lower, to within 7 meV, so r²SCAN then relaxed the other. Longer repeats and other packings weren't searched, so it needn't be the lowest form, and a real film might reconstruct or break up. r²SCAN's relaxation has 0.1 eV of smearing, and k-points that span 40 Å or more. With those it also tried a start with parallel moments and one with mixed signs. The cell is 0.025 eV lower with moments, so it was relaxed again with them, and the other methods start from those. Each method's final run also started from larger moments, whose state is taken, with no further relaxation, if it's over 3 meV lower. Another magnetic order may be lower still.", "tests": "Our sums gave free electrons' exact conductance within 1% in one, two and three dimensions, but they can miscount at a node or a small gap, usually upwards, unless the mesh there is very fine. Several metals' bulk conductances are within about 1% of those that a second code, our DFT code, gave by another method, and CoSi's and CuAl2's within 3%. A finer mesh moved most tested bulks' by at most about 1%. In seven films, of Cu, Ru, Mo, NiAl, MoP, CoSi and NbAs, a cutoff of 600 eV, 5 Å more vacuum, denser k-points or a finer mesh for the bands moved r²SCAN's conductance by at most 1.1%, its excess energy by 0.4% and its work function by 0.03 eV (0.7%). ", "lab_check": "The conductance hasn't been checked against measurements. The work functions missed our check, on 24 clean faces of ten elements, in films of 1.5 nm or more, against Derry, Kern and Worth's recommended values (as arXiv:1902.07811 quotes them). On average r²SCAN's were 0.28 eV (5.9%) off, PBEsol's 0.20 eV (4.2%) and RPBE's 0.41 eV (8.7%), mostly too low, where our mark was 5%. Their changes between faces were 38 to 43% off, against a mark of 35%, though about 89% had the right sign.", "doubts": ["Some of these results are doubtful; see the notes after them."], "results": {"r²SCAN": {"ballistic_conductance_along": {"[010]": {"in_quanta_of_2e2_over_h_per_nm_of_width": 6.32, "per_area_of_the_cross_section_per_fOhm_m2": 0.433, "the_bulk's_per_fOhm_m2": 0.879, "over_the_bulk's": 0.493, "quanta_with_the_chemical_potential_shifted_by_eV": {"-0.2": 5.95, "-0.1": 6.34, "+0.1": 6.65, "+0.2": 7.02}, "percent_in_the_up_spin": 47, "conductivity_over_the_bulk's_if_all_states_had_one_lifetime": 0.309}, "[1-1-1]": {"in_quanta_of_2e2_over_h_per_nm_of_width": 5.72, "per_area_of_the_cross_section_per_fOhm_m2": 0.392, "the_bulk's_per_fOhm_m2": 0.817, "over_the_bulk's": 0.479, "quanta_with_the_chemical_potential_shifted_by_eV": {"-0.2": 5.56, "-0.1": 6.06, "+0.1": 5.54, "+0.2": 5.49}, "percent_in_the_up_spin": 47, "conductivity_over_the_bulk's_if_all_states_had_one_lifetime": 0.276}}, "density_of_states_at_the_chemical_potential_per_eV_and_atom_of_the_conductor": 0.448, "the_bulk's_density_of_states": 0.504, "work_function_eV": 4.55, "excess_energy_eV_per_atom": 0.424, "excess_energy_per_nominal_surface_J_m2": 3.18, "moments_in_the_atoms'_spheres_muB": {"least": -0.06, "most": 0.39, "sum": 0.76}}, "PBEsol": {"lengths_scaled_by": 0.9955, "ballistic_conductance_along": {"[010]": {"in_quanta_of_2e2_over_h_per_nm_of_width": 7.09, "per_area_of_the_cross_section_per_fOhm_m2": 0.488, "the_bulk's_per_fOhm_m2": 0.917, "over_the_bulk's": 0.532, "quanta_with_the_chemical_potential_shifted_by_eV": {"-0.2": 6.74, "-0.1": 6.08, "+0.1": 7.11, "+0.2": 6.02}, "conductivity_over_the_bulk's_if_all_states_had_one_lifetime": 0.274}, "[1-1-1]": {"in_quanta_of_2e2_over_h_per_nm_of_width": 6.42, "per_area_of_the_cross_section_per_fOhm_m2": 0.442, "the_bulk's_per_fOhm_m2": 0.842, "over_the_bulk's": 0.525, "quanta_with_the_chemical_potential_shifted_by_eV": {"-0.2": 5.87, "-0.1": 5.82, "+0.1": 6.16, "+0.2": 5.4}, "conductivity_over_the_bulk's_if_all_states_had_one_lifetime": 0.24}}, "density_of_states_at_the_chemical_potential_per_eV_and_atom_of_the_conductor": 0.687, "the_bulk's_density_of_states": 0.529, "work_function_eV": 4.33, "excess_energy_eV_per_atom": 0.445, "excess_energy_per_nominal_surface_J_m2": 3.36, "moments_in_the_atoms'_spheres_muB": "none"}, "RPBE": {"lengths_scaled_by": 1.0084, "ballistic_conductance_along": {"[010]": {"in_quanta_of_2e2_over_h_per_nm_of_width": 6.66, "per_area_of_the_cross_section_per_fOhm_m2": 0.453, "the_bulk's_per_fOhm_m2": 0.883, "over_the_bulk's": 0.513, "quanta_with_the_chemical_potential_shifted_by_eV": {"-0.2": 6.4, "-0.1": 6.4, "+0.1": 6.88, "+0.2": 6.59}, "percent_in_the_up_spin": 51, "conductivity_over_the_bulk's_if_all_states_had_one_lifetime": 0.29}, "[1-1-1]": {"in_quanta_of_2e2_over_h_per_nm_of_width": 6.1, "per_area_of_the_cross_section_per_fOhm_m2": 0.414, "the_bulk's_per_fOhm_m2": 0.817, "over_the_bulk's": 0.507, "quanta_with_the_chemical_potential_shifted_by_eV": {"-0.2": 5.47, "-0.1": 6.1, "+0.1": 5.85, "+0.2": 5.52}, "percent_in_the_up_spin": 50, "conductivity_over_the_bulk's_if_all_states_had_one_lifetime": 0.263}}, "density_of_states_at_the_chemical_potential_per_eV_and_atom_of_the_conductor": 0.564, "the_bulk's_density_of_states": 0.553, "work_function_eV": 4.2, "excess_energy_eV_per_atom": 0.375, "excess_energy_per_nominal_surface_J_m2": 2.76, "moments_in_the_atoms'_spheres_muB": {"least": -0.02, "most": 0.25, "sum": 0.54}}, "PBEsol+SOC": {"lengths_scaled_by": 0.9955, "ballistic_conductance_along": {"[010]": {"in_quanta_of_2e2_over_h_per_nm_of_width": 5.92, "per_area_of_the_cross_section_per_fOhm_m2": 0.408, "the_bulk's_per_fOhm_m2": 0.89, "over_the_bulk's": 0.458, "quanta_with_the_chemical_potential_shifted_by_eV": {"-0.2": 6.0, "-0.1": 5.26, "+0.1": 5.9, "+0.2": 5.32}, "conductivity_over_the_bulk's_if_all_states_had_one_lifetime": 0.214}, "[1-1-1]": {"in_quanta_of_2e2_over_h_per_nm_of_width": 5.56, "per_area_of_the_cross_section_per_fOhm_m2": 0.382, "the_bulk's_per_fOhm_m2": 0.808, "over_the_bulk's": 0.473, "quanta_with_the_chemical_potential_shifted_by_eV": {"-0.2": 5.29, "-0.1": 5.34, "+0.1": 5.21, "+0.2": 4.91}, "conductivity_over_the_bulk's_if_all_states_had_one_lifetime": 0.216}}, "density_of_states_at_the_chemical_potential_per_eV_and_atom_of_the_conductor": 0.647, "the_bulk's_density_of_states": 0.569}}, "agreement_on_the_conductance_per_area": {"[010]": {"range_across_methods_as_percent_of_their_mean": 18, "it_is": "below the bulk's in every method"}, "[1-1-1]": {"range_across_methods_as_percent_of_their_mean": 15, "it_is": "below the bulk's in every method"}}, "inside_the_film": {"about": "In r²SCAN. The shares of the conductance along [010] weigh each state by its projections on the atoms' spheres, which favour d orbitals.", "layers": 18, "spacings_of_the_top_layers_in_the_bulk_and_here_A": [[0.942, 0.69], [0.07, -0.112], [0.942, 1.092]], "percent_of_the_conductance_by_layer_from_the_top": [["W", 10.7], ["W", 5.2], ["N", 2.3], ["N", 1.0], ["W", 6.7], ["W", 7.7], ["W", 8.0], ["W", 6.6], ["N", 1.6], ["N", 1.6], ["W", 6.6], ["W", 8.0], ["W", 7.7], ["W", 6.7], ["N", 1.0], ["N", 2.3], ["W", 5.2], ["W", 10.7]]}, "structure_in_r²SCAN": {"repeat_A": [[4.2964, 0.0, 0.0], [2.1482, 4.4786, 0.0]], "currents'_directions": {"[010]": [1.0, 0.0, 0.0], "[1-1-1]": [0.432, 0.902, 0.0]}, "atoms_A": [["W", 4.296, 2.381, 7.806], ["W", 4.296, -0.583, 8.496], ["N", 2.148, -0.175, 8.384], ["N", 4.296, 1.305, 9.476], ["W", 2.148, 1.505, 9.53], ["W", 4.296, 3.197, 10.427], ["W", 4.296, 0.185, 11.276], ["W", 2.148, 1.914, 12.204], ["N", 4.296, 2.063, 12.265], ["N", 4.296, -0.695, 13.235], ["W", 2.148, -0.547, 13.296], ["W", 4.296, 1.182, 14.224], ["W", 2.148, 2.649, 15.073], ["W", 2.148, -0.138, 15.97], ["N", 4.296, 0.062, 16.024], ["N", 2.148, 1.542, 17.116], ["W", 4.296, 1.95, 17.004], ["W", 0.0, -1.014, 17.694]], "their_moments_muB": [0.38, -0.04, 0.02, 0.01, 0.01, -0.06, 0.04, 0.0, 0.0, 0.0, 0.0, 0.04, -0.06, 0.01, 0.01, 0.02, -0.04, 0.38]}, "notes_on_the_results": {"doubts": ["It has moments in r²SCAN, unlike the bulk in these runs. r²SCAN tends to overestimate a metal's moments, so they may be too large or spurious.", "The methods differ by over half on the largest moment, which is part of their spread."]}, "run_times": ["r²SCAN relaxation of a bulk crystal, in VASP, 2 runs (6 atoms): 112 to 322 s each on 16 vCPUs (AMD EPYC).", "r²SCAN bands of a bulk crystal, in VASP (6 atoms): 611 s on 32 vCPUs (AMD EPYC).", "PBEsol relaxation of a bulk crystal, in VASP, 2 runs (6 atoms): 56 to 221 s each on 16 vCPUs (AMD EPYC).", "PBEsol bands of a bulk crystal, in VASP (6 atoms): 318 s on 32 vCPUs (AMD EPYC).", "RPBE relaxation of a bulk crystal, in VASP, 2 runs (6 atoms): 102 to 159 s each on 16 vCPUs (AMD EPYC).", "RPBE bands of a bulk crystal, in VASP (6 atoms): 230 s on 32 vCPUs (AMD EPYC).", "PBEsol bands with spin–orbit coupling of a bulk crystal, in VASP (6 atoms): 969 s on 32 vCPUs (AMD EPYC).", "PBEsol relaxation of a film, in VASP, 2 runs (18 atoms): 961 to 2,109 s each on 16 vCPUs (Intel Xeon).", "r²SCAN relaxation of a film, in VASP, 2 runs (18 atoms): 2,258 to 4,032 s each on 16 vCPUs (AMD EPYC).", "r²SCAN single point of a film, in VASP, 3 runs (18 atoms): 1,510 to 3,722 s each on 16 vCPUs (AMD EPYC).", "r²SCAN relaxation of a film, in VASP, which ended unfinished (18 atoms): 5,821 s on 16 vCPUs (AMD EPYC).", "r²SCAN bands of a film, in VASP (18 atoms): 11,335 s on 16 vCPUs (Intel Xeon).", "r²SCAN single point of a bulk crystal, in VASP (6 atoms): 664 s on 16 vCPUs (AMD EPYC).", "PBEsol bands of a film, in VASP (18 atoms): 4,772 s on 16 vCPUs (AMD EPYC).", "PBEsol single point of a film, in VASP (18 atoms): 1,374 s on 16 vCPUs (AMD EPYC).", "PBEsol single point of a bulk crystal, in VASP (6 atoms): 293 s on 16 vCPUs (AMD EPYC).", "RPBE bands of a film, in VASP (18 atoms): 2,838 s on 16 vCPUs (AMD EPYC).", "RPBE single point of a film, in VASP (18 atoms): 1,100 s on 16 vCPUs (AMD EPYC).", "RPBE single point of a bulk crystal, in VASP (6 atoms): 527 s on 16 vCPUs (AMD EPYC).", "PBEsol bands with spin–orbit coupling of a film, in VASP (18 atoms): 6,418 s on 16 vCPUs (AMD EPYC)."]}